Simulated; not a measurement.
{"material": "amorphous AlNdO₃ on GaN", "family": "amorphous insulators on GaN and silicon carbide", "design": {"channel": "GaN", "host": "Al", "guest": "Nd", "share": 0.5, "nitrogen": 0}, "what": "one periodic stack of amorphous AlNdO₃ and GaN(0001), with two interfaces", "formula": "Al22Ga120Nd22H18N120O75", "method": "Quenched from the melt with the learned potential PET-MAD, and partly relaxed in r²SCAN (our DFT code) with the channel's inner planes held. The barriers use this stack's line-up, HSE06 edges for the channel, and dielectric-dependent PBE0 edges for the vibrating glass. The channel is two mirrored halves, whose backs are capped with hydrogen and face each other across a gap.", "check_against_measurements": {"summary": "Barriers for holes were compared with 18 photoemission values from three groups, mostly of simple oxides on GaN. A change of insulator within one group's values was 0.63 eV off, against 1.03 eV for predicting no change, but among the metal oxides alone it was hardly better than predicting no change. Barriers for electrons failed the same check (1.6 eV off, no better than no change), and oxynitrides, the interface's own dipole and the other properties are unchecked.", "properties": {"barrier for holes": {"bar": "missed, with an error in a change of 0.63 eV, where 0.5 was allowed and predicting no change gives 1.03", "least_change_taken_as_resolved": "0.65 eV"}}, "failed": {"barrier for electrons": "an error in a change of 1.63 eV, against a bar of 0.50 and 1.60 for predicting no change"}}, "known_limit": "Against 12 measured cases on GaN and SiC, ten of this method's conduction edges were within about 0.8 eV, as often high as low. MgO's was about 3 eV too low, and that of an oxide of Al and Ti 1.5 eV too high. So a change in the barrier for electrons between insulators was no better than predicting none. Where our DFT code holds a lanthanide's 4f shell in the core, it uses pslibrary's PAW files with an added f projector. That projector was set by agreement with VASP, so a repeat in VASP isn't wholly independent.", "caveats": ["The learned potential treated Nd as La. DFT has Nd with its 4f shell in the core, so the edges leave out any 4f levels.", "By our own rule, a cell is partly crystallised if its cations' strongest Bragg peak is over half a perfect crystal's. Glassy ones have 0.15 to 0.4 of it, and some lie between.", "The hybrid's gaps of these glasses can miss those of real films by about 2 eV either way. Silica's is 9.9 eV against a measured 8.9 (Afanas'ev and Stesmans, 2000), and MgO's barriers on GaN are 2.3 eV for holes and 0.1 for electrons, against a measured 1.2 and 2.8 (Supardan and colleagues, 2019)."], "against_photoemission": "This very pair wasn't compared. In the check's Al₂O₃ on GaN, the insulator's conduction edge over the channel's valence edge is 0.13 eV above the median of 3 series of measurements (whose values span 0.8 eV), and the barrier for holes is within 0.1 eV of the median of 2 series of measurements (whose values span 0.8 eV). In the check's Al₀.₆₄Ti₀.₃₆O₁.₆₈ on GaN, the insulator's conduction edge over the channel's valence edge is 1.55 eV above one group's measured value, and the barrier for holes is 0.66 eV above one group's measured value. This design may miss by another amount.", "quench_ps": 13.8, "partly_crystallised": false, "strongest_bragg_peak_of_the_cations": 0.251, "barriers_ev": {"electrons": 1.55, "holes": 1.383}, "r2scan_gap_at_one_k_point_ev": 2.326, "largest_force_left_ev_angstrom": 0.122, "structure_from_learned_potential": {"lattice_angstrom": [[9.567, 5.524, 0.0], [-9.567, 5.524, 0.0], [0.0, 0.0, 46.655]], "sites_fractional": [["Ga", 0.0022, 0.5033, 0.6001], ["Ga", 0.171, 0.834, 0.6009], ["Ga", 0.0035, 0.9999, 0.6047], ["Ga", 0.1654, 0.3308, 0.6047], ["Ga", 0.336, 0.6641, 0.598], ["Ga", 0.3365, 0.1645, 0.6017], ["Ga", 0.5011, 0.4983, 0.6005], ["Ga", 0.6685, 0.8315, 0.5991], ["Ga", 0.5018, 0.9984, 0.5983], ["Ga", 0.6769, 0.3301, 0.6], ["Ga", 0.8346, 0.6669, 0.6045], ["Ga", 0.8309, 0.1591, 0.6], ["N", 0.1708, 0.6685, 0.5865], ["N", 0.3353, 0.9996, 0.5869], ["N", 0.1694, 0.1666, 0.5892], ["N", 0.3309, 0.4936, 0.5876], ["N", 0.502, 0.8317, 0.5861], ["N", 0.505, 0.3315, 0.5889], ["N", 0.669, 0.6652, 0.5875], ["N", 0.8378, 0.9958, 0.5874], ["N", 0.6679, 0.1617, 0.5857], ["N", 0.8371, 0.5047, 0.5873], ["N", 0.0026, 0.8328, 0.5895], ["N", 0.9988, 0.3311, 0.5889], ["Ga", 0.1668, 0.6672, 0.545], ["Ga", 0.333, 0.0, 0.5452], ["Ga", 0.1665, 0.1665, 0.5468], ["Ga", 0.3323, 0.4978, 0.5456], ["Ga", 0.5006, 0.8333, 0.5445], ["Ga", 0.5005, 0.3328, 0.5461], ["Ga", 0.6677, 0.6663, 0.5457], ["Ga", 0.8348, 0.9995, 0.5456], ["Ga", 0.6673, 0.1665, 0.5446], ["Ga", 0.834, 0.5017, 0.5457], ["Ga", 0.9996, 0.8332, 0.5468], ["Ga", 0.0005, 0.3331, 0.5463], ["N", 0.0, 0.5, 0.532], ["N", 0.1667, 0.8333, 0.532], ["N", 0.0, 0.0, 0.532], ["N", 0.1667, 0.3333, 0.532], ["N", 0.3333, 0.6667, 0.532], ["N", 0.3333, 0.1667, 0.532], ["N", 0.5, 0.5, 0.532], ["N", 0.6667, 0.8333, 0.532], ["N", 0.5, 0.0, 0.532], ["N", 0.6667, 0.3333, 0.532], ["N", 0.8333, 0.6667, 0.532], ["N", 0.8333, 0.1667, 0.532], ["Ga", 0.0, 0.5, 0.49], ["Ga", 0.1667, 0.8333, 0.49], ["Ga", 0.0, 0.0, 0.49], ["Ga", 0.1667, 0.3333, 0.49], ["Ga", 0.3333, 0.6667, 0.49], ["Ga", 0.3333, 0.1667, 0.49], ["Ga", 0.5, 0.5, 0.49], ["Ga", 0.6667, 0.8333, 0.49], ["Ga", 0.5, 0.0, 0.49], ["Ga", 0.6667, 0.3333, 0.49], ["Ga", 0.8333, 0.6667, 0.49], ["Ga", 0.8333, 0.1667, 0.49], ["N", 0.1667, 0.6667, 0.4763], ["N", 0.3333, 1.0, 0.4763], ["N", 0.1667, 0.1667, 0.4763], ["N", 0.3333, 0.5, 0.4763], ["N", 0.5, 0.8333, 0.4763], ["N", 0.5, 0.3333, 0.4763], ["N", 0.6667, 0.6667, 0.4763], ["N", 0.8333, 1.0, 0.4763], ["N", 0.6667, 0.1667, 0.4763], ["N", 0.8333, 0.5, 0.4763], ["N", 0.0, 0.8333, 0.4763], ["N", 1.0, 0.3333, 0.4763], ["Ga", 0.1667, 0.6667, 0.4344], ["Ga", 0.3333, 1.0, 0.4344], ["Ga", 0.1667, 0.1667, 0.4344], ["Ga", 0.3333, 0.5, 0.4344], ["Ga", 0.5, 0.8333, 0.4344], ["Ga", 0.5, 0.3333, 0.4344], ["Ga", 0.6667, 0.6667, 0.4344], ["Ga", 0.8333, 1.0, 0.4344], ["Ga", 0.6667, 0.1667, 0.4344], ["Ga", 0.8333, 0.5, 0.4344], ["Ga", 0.0, 0.8333, 0.4344], ["Ga", 1.0, 0.3333, 0.4344], ["N", 0.0, 0.5, 0.4207], ["N", 0.1667, 0.8333, 0.4207], ["N", 0.0, 0.0, 0.4207], ["N", 0.1667, 0.3333, 0.4207], ["N", 0.3333, 0.6667, 0.4207], ["N", 0.3333, 0.1667, 0.4207], ["N", 0.5, 0.5, 0.4207], ["N", 0.6667, 0.8333, 0.4207], ["N", 0.5, 0.0, 0.4207], ["N", 0.6667, 0.3333, 0.4207], ["N", 0.8333, 0.6667, 0.4207], ["N", 0.8333, 0.1667, 0.4207], ["Ga", 0.0, 0.5, 0.3787], ["Ga", 0.1667, 0.8333, 0.3787], ["Ga", 0.0, 0.0, 0.3787], ["Ga", 0.1667, 0.3333, 0.3787], ["Ga", 0.3333, 0.6667, 0.3787], ["Ga", 0.3333, 0.1667, 0.3787], ["Ga", 0.5, 0.5, 0.3787], ["Ga", 0.6667, 0.8333, 0.3787], ["Ga", 0.5, 0.0, 0.3787], ["Ga", 0.6667, 0.3333, 0.3787], ["Ga", 0.8333, 0.6667, 0.3787], ["Ga", 0.8333, 0.1667, 0.3787], ["N", 0.1667, 0.6667, 0.365], ["N", 0.3333, 1.0, 0.365], ["N", 0.1667, 0.1667, 0.365], ["N", 0.3333, 0.5, 0.365], ["N", 0.5, 0.8333, 0.365], ["N", 0.5, 0.3333, 0.365], ["N", 0.6667, 0.6667, 0.365], ["N", 0.8333, 1.0, 0.365], ["N", 0.6667, 0.1667, 0.365], ["N", 0.8333, 0.5, 0.365], ["N", 0.0, 0.8333, 0.365], ["N", 1.0, 0.3333, 0.365], ["H", 0.3333, 1.0, 0.3431], ["H", 0.1667, 0.1667, 0.3431], ["H", 0.3333, 0.5, 0.3431], ["H", 0.5, 0.8333, 0.3431], ["H", 0.6667, 0.6667, 0.3431], ["H", 0.6667, 0.1667, 0.3431], ["H", 0.8333, 0.5, 0.3431], ["H", 0.0, 0.8333, 0.3431], ["H", 1.0, 0.3333, 0.3431], ["Ga", 0.9981, 0.4964, 0.0006], ["Ga", 0.1627, 0.8301, 0.0], ["Ga", 0.0025, 0.9988, 0.9975], ["Ga", 0.1653, 0.3308, 0.9988], ["Ga", 0.3319, 0.6654, 0.0027], ["Ga", 0.3331, 0.1637, 0.0018], ["Ga", 0.4992, 0.4989, 0.0025], ["Ga", 0.6652, 0.8301, 0.0011], ["Ga", 0.499, 1.0, 0.0014], ["Ga", 0.6661, 0.3329, 0.9981], ["Ga", 0.832, 0.6652, 0.9993], ["Ga", 0.8335, 0.1617, 0.9962], ["N", 0.1641, 0.6653, 0.0142], ["N", 0.3296, 0.9949, 0.0139], ["N", 0.1642, 0.1633, 0.0136], ["N", 0.3315, 0.4987, 0.0142], ["N", 0.4997, 0.8331, 0.0148], ["N", 0.5018, 0.3316, 0.0146], ["N", 0.6659, 0.6656, 0.0145], ["N", 0.8351, 0.9981, 0.0122], ["N", 0.6693, 0.1676, 0.012], ["N", 0.8319, 0.4977, 0.0132], ["N", 0.9982, 0.8319, 0.013], ["N", 0.9975, 0.3282, 0.0126], ["Ga", 0.1659, 0.6667, 0.056], ["Ga", 0.3326, 0.999, 0.0559], ["Ga", 0.1657, 0.1659, 0.0553], ["Ga", 0.3327, 0.4992, 0.056], ["Ga", 0.5004, 0.8335, 0.0563], ["Ga", 0.501, 0.333, 0.056], ["Ga", 0.6671, 0.6668, 0.056], ["Ga", 0.8345, 0.0007, 0.0547], ["Ga", 0.6684, 0.1679, 0.0548], ["Ga", 0.8328, 0.4996, 0.0552], ["Ga", 0.9996, 0.8336, 0.0552], ["Ga", 0.9995, 0.332, 0.0549], ["N", 0.0, 0.5, 0.0694], ["N", 0.1667, 0.8333, 0.0694], ["N", 0.0, 0.0, 0.0694], ["N", 0.1667, 0.3333, 0.0694], ["N", 0.3333, 0.6667, 0.0694], ["N", 0.3333, 0.1667, 0.0694], ["N", 0.5, 0.5, 0.0694], ["N", 0.6667, 0.8333, 0.0694], ["N", 0.5, 0.0, 0.0694], ["N", 0.6667, 0.3333, 0.0694], ["N", 0.8333, 0.6667, 0.0694], ["N", 0.8333, 0.1667, 0.0694], ["Ga", 0.0, 0.5, 0.1113], ["Ga", 0.1667, 0.8333, 0.1113], ["Ga", 0.0, 0.0, 0.1113], ["Ga", 0.1667, 0.3333, 0.1113], ["Ga", 0.3333, 0.6667, 0.1113], ["Ga", 0.3333, 0.1667, 0.1113], ["Ga", 0.5, 0.5, 0.1113], ["Ga", 0.6667, 0.8333, 0.1113], ["Ga", 0.5, 0.0, 0.1113], ["Ga", 0.6667, 0.3333, 0.1113], ["Ga", 0.8333, 0.6667, 0.1113], ["Ga", 0.8333, 0.1667, 0.1113], ["N", 0.1667, 0.6667, 0.1251], ["N", 0.3333, 1.0, 0.1251], ["N", 0.1667, 0.1667, 0.1251], ["N", 0.3333, 0.5, 0.1251], ["N", 0.5, 0.8333, 0.1251], ["N", 0.5, 0.3333, 0.1251], ["N", 0.6667, 0.6667, 0.1251], ["N", 0.8333, 1.0, 0.1251], ["N", 0.6667, 0.1667, 0.1251], ["N", 0.8333, 0.5, 0.1251], ["N", 0.0, 0.8333, 0.1251], ["N", 1.0, 0.3333, 0.1251], ["Ga", 0.1667, 0.6667, 0.167], ["Ga", 0.3333, 1.0, 0.167], ["Ga", 0.1667, 0.1667, 0.167], ["Ga", 0.3333, 0.5, 0.167], ["Ga", 0.5, 0.8333, 0.167], ["Ga", 0.5, 0.3333, 0.167], ["Ga", 0.6667, 0.6667, 0.167], ["Ga", 0.8333, 1.0, 0.167], ["Ga", 0.6667, 0.1667, 0.167], ["Ga", 0.8333, 0.5, 0.167], ["Ga", 0.0, 0.8333, 0.167], ["Ga", 1.0, 0.3333, 0.167], ["N", 0.0, 0.5, 0.1807], ["N", 0.1667, 0.8333, 0.1807], ["N", 0.0, 0.0, 0.1807], ["N", 0.1667, 0.3333, 0.1807], ["N", 0.3333, 0.6667, 0.1807], ["N", 0.3333, 0.1667, 0.1807], ["N", 0.5, 0.5, 0.1807], ["N", 0.6667, 0.8333, 0.1807], ["N", 0.5, 0.0, 0.1807], ["N", 0.6667, 0.3333, 0.1807], ["N", 0.8333, 0.6667, 0.1807], ["N", 0.8333, 0.1667, 0.1807], ["Ga", 0.0, 0.5, 0.2227], ["Ga", 0.1667, 0.8333, 0.2227], ["Ga", 0.0, 0.0, 0.2227], ["Ga", 0.1667, 0.3333, 0.2227], ["Ga", 0.3333, 0.6667, 0.2227], ["Ga", 0.3333, 0.1667, 0.2227], ["Ga", 0.5, 0.5, 0.2227], ["Ga", 0.6667, 0.8333, 0.2227], ["Ga", 0.5, 0.0, 0.2227], ["Ga", 0.6667, 0.3333, 0.2227], ["Ga", 0.8333, 0.6667, 0.2227], ["Ga", 0.8333, 0.1667, 0.2227], ["N", 0.1667, 0.6667, 0.2364], ["N", 0.3333, 1.0, 0.2364], ["N", 0.1667, 0.1667, 0.2364], ["N", 0.3333, 0.5, 0.2364], ["N", 0.5, 0.8333, 0.2364], ["N", 0.5, 0.3333, 0.2364], ["N", 0.6667, 0.6667, 0.2364], ["N", 0.8333, 1.0, 0.2364], ["N", 0.6667, 0.1667, 0.2364], ["N", 0.8333, 0.5, 0.2364], ["N", 0.0, 0.8333, 0.2364], ["N", 1.0, 0.3333, 0.2364], ["H", 0.3333, 1.0, 0.2583], ["H", 0.1667, 0.1667, 0.2583], ["H", 0.3333, 0.5, 0.2583], ["H", 0.5, 0.8333, 0.2583], ["H", 0.6667, 0.6667, 0.2583], ["H", 0.6667, 0.1667, 0.2583], ["H", 0.8333, 0.5, 0.2583], ["H", 0.0, 0.8333, 0.2583], ["H", 1.0, 0.3333, 0.2583], ["O", 0.8168, 0.6665, 0.6438], ["O", 0.0924, 0.7257, 0.8309], ["O", 0.658, 0.8314, 0.8723], ["O", 0.3486, 0.5823, 0.7395], ["O", 0.4258, 0.3125, 0.699], ["O", 0.5159, 0.681, 0.689], ["O", 0.6652, 0.9868, 0.6908], ["O", 0.8398, 0.15, 0.9563], ["O", 0.3269, 0.8775, 0.7547], ["Nd", 0.8105, 0.956, 0.9273], ["Al", 0.6602, 0.5056, 0.9483], ["O", 0.3432, 0.6653, 0.6389], ["Nd", 0.6733, 0.0737, 0.8611], ["O", 0.5988, 0.2581, 0.8313], ["O", 0.8068, 0.8717, 0.8202], ["Al", 0.3386, 0.3241, 0.9511], ["O", 0.7577, 0.6408, 0.7022], ["Al", 0.8197, 0.6443, 0.8952], ["Nd", 0.935, 0.3256, 0.6662], ["O", 0.0413, 0.5365, 0.6388], ["O", 0.6357, 0.8272, 0.6398], ["O", 0.5722, 0.8535, 0.7558], ["Al", 0.9222, 0.2983, 0.7994], ["Nd", 0.1322, 0.7193, 0.783], ["Al", 0.4884, 0.7432, 0.8857], ["O", 0.3467, 0.1763, 0.9628], ["O", 0.9966, 0.25, 0.7097], ["O", 0.9485, 0.567, 0.7505], ["O", 0.7757, 0.6516, 0.859], ["Nd", 0.9049, 0.3402, 0.9245], ["O", 0.4471, 0.3398, 0.8622], ["Al", 0.4424, 0.1807, 0.8522], ["O", 0.3692, 0.7234, 0.7928], ["Nd", 0.1475, 0.3572, 0.7493], ["Nd", 0.7794, 0.0888, 0.7364], ["O", 0.3812, 0.9994, 0.6924], ["O", 0.8689, 0.9404, 0.7361], ["O", 0.8043, 0.6545, 0.9607], ["Al", 0.4595, 0.6786, 0.7679], ["O", 0.004, 0.9793, 0.9571], ["O", 0.1904, 0.6632, 0.6894], ["O", 0.879, 0.2609, 0.8363], ["Al", 0.4811, 0.4493, 0.8923], ["O", 0.3396, 0.1362, 0.6415], ["O", 0.9021, 0.1313, 0.8852], ["Nd", 0.1819, 0.1324, 0.8027], ["O", 0.3421, 0.7118, 0.865], ["O", 0.1227, 0.355, 0.8981], ["O", 0.257, 0.0745, 0.8452], ["Al", 0.3592, 0.9976, 0.6556], ["O", 0.804, 0.1188, 0.639], ["Al", 0.2183, 0.5385, 0.8895], ["O", 0.1831, 0.6462, 0.9115], ["O", 0.0566, 0.9302, 0.7011], ["Nd", 0.539, 0.4362, 0.8059], ["O", 0.2033, 0.982, 0.9106], ["Nd", 0.2815, 0.5292, 0.8256], ["Nd", 0.4848, 0.134, 0.9265], ["Al", 0.1655, 0.6624, 0.948], ["O", 0.1318, 0.2511, 0.8431], ["O", 0.1471, 0.3159, 0.6441], ["O", 0.6467, 0.5342, 0.9106], ["O", 0.4194, 0.1833, 0.7889], ["Nd", 0.2239, 0.8408, 0.8717], ["O", 0.9481, 0.1884, 0.7761], ["Al", 0.048, 0.9856, 0.7362], ["O", 0.5725, 0.6128, 0.7706], ["O", 0.4974, 0.4771, 0.9623], ["O", 0.7752, 0.3116, 0.7868], ["O", 0.7938, 0.5688, 0.7965], ["Al", 0.4897, 0.6581, 0.6528], ["O", 0.4908, 0.9869, 0.9617], ["Al", 0.7869, 0.4587, 0.7675], ["O", 0.1939, 0.3333, 0.9605], ["Nd", 0.891, 0.5133, 0.8433], ["O", 0.0227, 0.5104, 0.9612], ["O", 0.3288, 0.6948, 0.9626], ["O", 0.058, 0.8983, 0.7681], ["Nd", 0.4155, 0.1474, 0.7364], ["O", 0.0956, 0.4803, 0.8586], ["Al", 0.0657, 0.8863, 0.9362], ["O", 0.5008, 0.5162, 0.6399], ["Al", 0.698, 0.7457, 0.845], ["O", 0.1867, 0.1583, 0.7424], ["Al", 0.1962, 0.6721, 0.6524], ["O", 0.4494, 0.0555, 0.8747], ["O", 0.2168, 0.8363, 0.6408], ["Al", 0.4779, 0.9179, 0.7775], ["O", 0.5428, 0.0078, 0.8106], ["Nd", 0.5355, 0.5252, 0.7227], ["O", 0.7221, 0.3261, 0.6375], ["O", 0.374, 0.3072, 0.915], ["Al", 0.6486, 0.9901, 0.6539], ["Al", 0.4891, 0.835, 0.9501], ["O", 0.8384, 0.434, 0.6912], ["O", 0.6972, 0.2089, 0.9013], ["Al", 0.5841, 0.1743, 0.7961], ["Nd", 0.4119, 0.8102, 0.711], ["O", 0.533, 0.6145, 0.8311], ["O", 0.5181, 0.8609, 0.9135], ["O", 0.1387, 0.8041, 0.9585], ["O", 0.0051, 0.0001, 0.6441], ["Nd", 0.1906, 0.1747, 0.6736], ["O", 0.5781, 0.0962, 0.7594], ["O", 0.2995, 0.3717, 0.7914], ["O", 0.6362, 0.8271, 0.9617], ["O", 0.6662, 0.3506, 0.9571], ["O", 0.4046, 0.5585, 0.8924], ["Nd", 0.9785, 0.6537, 0.7052], ["Nd", 0.8099, 0.7918, 0.7788], ["Nd", 0.6534, 0.437, 0.666], ["O", 0.0756, 0.464, 0.7938], ["O", 0.5043, 0.9954, 0.6391], ["O", 0.9232, 0.8122, 0.9103], ["Nd", 0.1731, 0.1625, 0.8863], ["Al", 0.0145, 0.2873, 0.8628], ["O", 0.898, 0.5415, 0.8918], ["Nd", 0.8294, 0.8473, 0.6767], ["O", 0.622, 0.3932, 0.7512]]}, "structure_after_r2scan": {"lattice_angstrom": [[9.567, 5.524, 0.0], [-9.567, 5.524, 0.0], [0.0, 0.0, 46.655]], "sites_fractional": [["Ga", 0.0037, 0.5059, 0.601], ["Ga", 0.1723, 0.8373, 0.6014], ["Ga", 0.0038, 0.0024, 0.6058], ["Ga", 0.165, 0.3327, 0.6059], ["Ga", 0.336, 0.6665, 0.5989], ["Ga", 0.3361, 0.1673, 0.6023], ["Ga", 0.5019, 0.502, 0.6015], ["Ga", 0.6696, 0.8348, 0.6], ["Ga", 0.5026, 0.0011, 0.5991], ["Ga", 0.6765, 0.3327, 0.6016], ["Ga", 0.8353, 0.6705, 0.6053], ["Ga", 0.8323, 0.1629, 0.601], ["N", 0.1716, 0.6713, 0.587], ["N", 0.3366, 0.0028, 0.5873], ["N", 0.1691, 0.1687, 0.5897], ["N", 0.3311, 0.4962, 0.5883], ["N", 0.5025, 0.8342, 0.5867], ["N", 0.5049, 0.3346, 0.5894], ["N", 0.6696, 0.6685, 0.5879], ["N", 0.8383, 0.9991, 0.5881], ["N", 0.6687, 0.1649, 0.5864], ["N", 0.8379, 0.507, 0.5881], ["N", 0.0037, 0.8358, 0.59], ["N", 0.0, 0.334, 0.5893], ["Ga", 0.1669, 0.6675, 0.5453], ["Ga", 0.3334, 0.0005, 0.5455], ["Ga", 0.1663, 0.1669, 0.5472], ["Ga", 0.3322, 0.498, 0.5461], ["Ga", 0.5006, 0.8336, 0.545], ["Ga", 0.5007, 0.3333, 0.5466], ["Ga", 0.6678, 0.6668, 0.5461], ["Ga", 0.8349, 0.0, 0.5461], ["Ga", 0.6674, 0.167, 0.5451], ["Ga", 0.8341, 0.502, 0.5463], ["Ga", 0.9996, 0.8337, 0.5472], ["Ga", 0.0007, 0.3335, 0.5466], ["N", 0.0, 0.5, 0.532], ["N", 0.1667, 0.8333, 0.532], ["N", 0.0, 0.0, 0.532], ["N", 0.1667, 0.3333, 0.532], ["N", 0.3333, 0.6667, 0.532], ["N", 0.3333, 0.1667, 0.532], ["N", 0.5, 0.5, 0.532], ["N", 0.6667, 0.8333, 0.532], ["N", 0.5, 0.0, 0.532], ["N", 0.6667, 0.3333, 0.532], ["N", 0.8333, 0.6667, 0.532], ["N", 0.8333, 0.1667, 0.532], ["Ga", 0.0, 0.5, 0.49], ["Ga", 0.1667, 0.8333, 0.49], ["Ga", 0.0, 0.0, 0.49], ["Ga", 0.1667, 0.3333, 0.49], ["Ga", 0.3333, 0.6667, 0.49], ["Ga", 0.3333, 0.1667, 0.49], ["Ga", 0.5, 0.5, 0.49], ["Ga", 0.6667, 0.8333, 0.49], ["Ga", 0.5, 0.0, 0.49], ["Ga", 0.6667, 0.3333, 0.49], ["Ga", 0.8333, 0.6667, 0.49], ["Ga", 0.8333, 0.1667, 0.49], ["N", 0.1667, 0.6667, 0.4763], ["N", 0.3333, 1.0, 0.4763], ["N", 0.1667, 0.1667, 0.4763], ["N", 0.3333, 0.5, 0.4763], ["N", 0.5, 0.8333, 0.4763], ["N", 0.5, 0.3333, 0.4763], ["N", 0.6667, 0.6667, 0.4763], ["N", 0.8333, 1.0, 0.4763], ["N", 0.6667, 0.1667, 0.4763], ["N", 0.8333, 0.5, 0.4763], ["N", 0.0, 0.8333, 0.4763], ["N", 1.0, 0.3333, 0.4763], ["Ga", 0.1667, 0.6667, 0.4344], ["Ga", 0.3333, 1.0, 0.4344], ["Ga", 0.1667, 0.1667, 0.4344], ["Ga", 0.3333, 0.5, 0.4344], ["Ga", 0.5, 0.8333, 0.4344], ["Ga", 0.5, 0.3333, 0.4344], ["Ga", 0.6667, 0.6667, 0.4344], ["Ga", 0.8333, 1.0, 0.4344], ["Ga", 0.6667, 0.1667, 0.4344], ["Ga", 0.8333, 0.5, 0.4344], ["Ga", 0.0, 0.8333, 0.4344], ["Ga", 1.0, 0.3333, 0.4344], ["N", 0.0, 0.5, 0.4207], ["N", 0.1667, 0.8333, 0.4207], ["N", 0.0, 0.0, 0.4207], ["N", 0.1667, 0.3333, 0.4207], ["N", 0.3333, 0.6667, 0.4207], ["N", 0.3333, 0.1667, 0.4207], ["N", 0.5, 0.5, 0.4207], ["N", 0.6667, 0.8333, 0.4207], ["N", 0.5, 0.0, 0.4207], ["N", 0.6667, 0.3333, 0.4207], ["N", 0.8333, 0.6667, 0.4207], ["N", 0.8333, 0.1667, 0.4207], ["Ga", 0.0, 0.5, 0.3787], ["Ga", 0.1667, 0.8333, 0.3787], ["Ga", 0.0, 0.0, 0.3787], ["Ga", 0.1667, 0.3333, 0.3787], ["Ga", 0.3333, 0.6667, 0.3787], ["Ga", 0.3333, 0.1667, 0.3787], ["Ga", 0.5, 0.5, 0.3787], ["Ga", 0.6667, 0.8333, 0.3787], ["Ga", 0.5, 0.0, 0.3787], ["Ga", 0.6667, 0.3333, 0.3787], ["Ga", 0.8333, 0.6667, 0.3787], ["Ga", 0.8333, 0.1667, 0.3787], ["N", 0.1667, 0.6667, 0.365], ["N", 0.3333, 1.0, 0.365], ["N", 0.1667, 0.1667, 0.365], ["N", 0.3333, 0.5, 0.365], ["N", 0.5, 0.8333, 0.365], ["N", 0.5, 0.3333, 0.365], ["N", 0.6667, 0.6667, 0.365], ["N", 0.8333, 1.0, 0.365], ["N", 0.6667, 0.1667, 0.365], ["N", 0.8333, 0.5, 0.365], ["N", 0.0, 0.8333, 0.365], ["N", 1.0, 0.3333, 0.365], ["H", 0.3333, 1.0, 0.3431], ["H", 0.1667, 0.1667, 0.3431], ["H", 0.3333, 0.5, 0.3431], ["H", 0.5, 0.8333, 0.3431], ["H", 0.6667, 0.6667, 0.3431], ["H", 0.6667, 0.1667, 0.3431], ["H", 0.8333, 0.5, 0.3431], ["H", 0.0, 0.8333, 0.3431], ["H", 1.0, 0.3333, 0.3431], ["Ga", 0.9974, 0.4981, 0.9998], ["Ga", 0.1599, 0.8323, 0.9993], ["Ga", 0.9994, 0.9997, 0.997], ["Ga", 0.1636, 0.3312, 0.9988], ["Ga", 0.3294, 0.6671, 0.0018], ["Ga", 0.3318, 0.1645, 0.0007], ["Ga", 0.4968, 0.4993, 0.0019], ["Ga", 0.6639, 0.8321, 0.9999], ["Ga", 0.4974, 0.0017, 0.0009], ["Ga", 0.664, 0.3332, 0.9975], ["Ga", 0.8291, 0.6642, 0.9992], ["Ga", 0.8334, 0.1646, 0.9958], ["N", 0.1624, 0.6675, 0.0138], ["N", 0.3279, 0.996, 0.0135], ["N", 0.163, 0.1632, 0.0134], ["N", 0.3301, 0.5008, 0.0139], ["N", 0.4981, 0.8343, 0.0142], ["N", 0.5001, 0.3323, 0.0143], ["N", 0.6635, 0.6669, 0.014], ["N", 0.8331, 0.9996, 0.0119], ["N", 0.6681, 0.1686, 0.0118], ["N", 0.8304, 0.497, 0.0131], ["N", 0.9955, 0.8325, 0.0127], ["N", 0.9969, 0.3306, 0.0125], ["Ga", 0.1657, 0.667, 0.0557], ["Ga", 0.3322, 0.9993, 0.0556], ["Ga", 0.1655, 0.1658, 0.055], ["Ga", 0.3325, 0.4996, 0.0557], ["Ga", 0.5002, 0.8336, 0.0558], ["Ga", 0.5007, 0.3329, 0.0557], ["Ga", 0.6667, 0.6671, 0.0556], ["Ga", 0.8342, 0.0008, 0.0544], ["Ga", 0.6682, 0.1681, 0.0545], ["Ga", 0.8325, 0.4993, 0.055], ["Ga", 0.9992, 0.8337, 0.0549], ["Ga", 0.9993, 0.3324, 0.0547], ["N", 0.0, 0.5, 0.0694], ["N", 0.1667, 0.8333, 0.0694], ["N", 0.0, 0.0, 0.0694], ["N", 0.1667, 0.3333, 0.0694], ["N", 0.3333, 0.6667, 0.0694], ["N", 0.3333, 0.1667, 0.0694], ["N", 0.5, 0.5, 0.0694], ["N", 0.6667, 0.8333, 0.0694], ["N", 0.5, 0.0, 0.0694], ["N", 0.6667, 0.3333, 0.0694], ["N", 0.8333, 0.6667, 0.0694], ["N", 0.8333, 0.1667, 0.0694], ["Ga", 0.0, 0.5, 0.1113], ["Ga", 0.1667, 0.8333, 0.1113], ["Ga", 0.0, 0.0, 0.1113], ["Ga", 0.1667, 0.3333, 0.1113], ["Ga", 0.3333, 0.6667, 0.1113], ["Ga", 0.3333, 0.1667, 0.1113], ["Ga", 0.5, 0.5, 0.1113], ["Ga", 0.6667, 0.8333, 0.1113], ["Ga", 0.5, 0.0, 0.1113], ["Ga", 0.6667, 0.3333, 0.1113], ["Ga", 0.8333, 0.6667, 0.1113], ["Ga", 0.8333, 0.1667, 0.1113], ["N", 0.1667, 0.6667, 0.1251], ["N", 0.3333, 1.0, 0.1251], ["N", 0.1667, 0.1667, 0.1251], ["N", 0.3333, 0.5, 0.1251], ["N", 0.5, 0.8333, 0.1251], ["N", 0.5, 0.3333, 0.1251], ["N", 0.6667, 0.6667, 0.1251], ["N", 0.8333, 1.0, 0.1251], ["N", 0.6667, 0.1667, 0.1251], ["N", 0.8333, 0.5, 0.1251], ["N", 0.0, 0.8333, 0.1251], ["N", 1.0, 0.3333, 0.1251], ["Ga", 0.1667, 0.6667, 0.167], ["Ga", 0.3333, 1.0, 0.167], ["Ga", 0.1667, 0.1667, 0.167], ["Ga", 0.3333, 0.5, 0.167], ["Ga", 0.5, 0.8333, 0.167], ["Ga", 0.5, 0.3333, 0.167], ["Ga", 0.6667, 0.6667, 0.167], ["Ga", 0.8333, 1.0, 0.167], ["Ga", 0.6667, 0.1667, 0.167], ["Ga", 0.8333, 0.5, 0.167], ["Ga", 0.0, 0.8333, 0.167], ["Ga", 1.0, 0.3333, 0.167], ["N", 0.0, 0.5, 0.1807], ["N", 0.1667, 0.8333, 0.1807], ["N", 0.0, 0.0, 0.1807], ["N", 0.1667, 0.3333, 0.1807], ["N", 0.3333, 0.6667, 0.1807], ["N", 0.3333, 0.1667, 0.1807], ["N", 0.5, 0.5, 0.1807], ["N", 0.6667, 0.8333, 0.1807], ["N", 0.5, 0.0, 0.1807], ["N", 0.6667, 0.3333, 0.1807], ["N", 0.8333, 0.6667, 0.1807], ["N", 0.8333, 0.1667, 0.1807], ["Ga", 0.0, 0.5, 0.2227], ["Ga", 0.1667, 0.8333, 0.2227], ["Ga", 0.0, 0.0, 0.2227], ["Ga", 0.1667, 0.3333, 0.2227], ["Ga", 0.3333, 0.6667, 0.2227], ["Ga", 0.3333, 0.1667, 0.2227], ["Ga", 0.5, 0.5, 0.2227], ["Ga", 0.6667, 0.8333, 0.2227], ["Ga", 0.5, 0.0, 0.2227], ["Ga", 0.6667, 0.3333, 0.2227], ["Ga", 0.8333, 0.6667, 0.2227], ["Ga", 0.8333, 0.1667, 0.2227], ["N", 0.1667, 0.6667, 0.2364], ["N", 0.3333, 1.0, 0.2364], ["N", 0.1667, 0.1667, 0.2364], ["N", 0.3333, 0.5, 0.2364], ["N", 0.5, 0.8333, 0.2364], ["N", 0.5, 0.3333, 0.2364], ["N", 0.6667, 0.6667, 0.2364], ["N", 0.8333, 1.0, 0.2364], ["N", 0.6667, 0.1667, 0.2364], ["N", 0.8333, 0.5, 0.2364], ["N", 0.0, 0.8333, 0.2364], ["N", 1.0, 0.3333, 0.2364], ["H", 0.3333, 1.0, 0.2583], ["H", 0.1667, 0.1667, 0.2583], ["H", 0.3333, 0.5, 0.2583], ["H", 0.5, 0.8333, 0.2583], ["H", 0.6667, 0.6667, 0.2583], ["H", 0.6667, 0.1667, 0.2583], ["H", 0.8333, 0.5, 0.2583], ["H", 0.0, 0.8333, 0.2583], ["H", 1.0, 0.3333, 0.2583], ["O", 0.8172, 0.6754, 0.6446], ["O", 0.0907, 0.7407, 0.8307], ["O", 0.6517, 0.8454, 0.871], ["O", 0.3479, 0.5939, 0.7402], ["O", 0.4387, 0.3322, 0.6993], ["O", 0.5155, 0.6941, 0.6901], ["O", 0.668, 0.9969, 0.692], ["O", 0.8436, 0.1604, 0.956], ["O", 0.3268, 0.8954, 0.7548], ["Nd", 0.8102, 0.9708, 0.9261], ["Al", 0.6525, 0.5017, 0.9475], ["O", 0.3448, 0.6716, 0.6399], ["Nd", 0.6778, 0.0827, 0.8601], ["O", 0.6009, 0.2823, 0.83], ["O", 0.7977, 0.8799, 0.8194], ["Al", 0.3317, 0.3209, 0.95], ["O", 0.7565, 0.6512, 0.7029], ["Al", 0.8074, 0.6442, 0.8947], ["Nd", 0.9327, 0.3329, 0.6676], ["O", 0.0459, 0.5381, 0.6398], ["O", 0.6401, 0.8366, 0.641], ["O", 0.5668, 0.8693, 0.7548], ["Al", 0.9255, 0.3161, 0.7989], ["Nd", 0.1376, 0.7352, 0.7833], ["Al", 0.4819, 0.7518, 0.8845], ["O", 0.3441, 0.1753, 0.9615], ["O", 0.988, 0.2629, 0.7108], ["O", 0.9481, 0.5993, 0.752], ["O", 0.7686, 0.6594, 0.8587], ["Nd", 0.9069, 0.3475, 0.9239], ["O", 0.4366, 0.3476, 0.861], ["Al", 0.4439, 0.1951, 0.8507], ["O", 0.3682, 0.7399, 0.7928], ["Nd", 0.1492, 0.3684, 0.7495], ["Nd", 0.7822, 0.0972, 0.7377], ["O", 0.3845, 0.013, 0.6934], ["O", 0.8683, 0.9487, 0.7377], ["O", 0.7983, 0.6433, 0.961], ["Al", 0.4608, 0.6955, 0.7681], ["O", 0.9936, 0.9804, 0.9567], ["O", 0.1932, 0.6819, 0.6907], ["O", 0.8761, 0.2747, 0.836], ["Al", 0.4698, 0.4549, 0.8916], ["O", 0.3337, 0.1388, 0.6424], ["O", 0.9102, 0.1345, 0.8834], ["Nd", 0.1865, 0.1483, 0.8019], ["O", 0.3366, 0.7223, 0.8638], ["O", 0.1088, 0.3726, 0.8975], ["O", 0.2567, 0.0841, 0.8442], ["Al", 0.3601, 0.0045, 0.6566], ["O", 0.8068, 0.1299, 0.6402], ["Al", 0.2103, 0.5554, 0.8875], ["O", 0.1779, 0.6649, 0.9098], ["O", 0.0505, 0.9334, 0.702], ["Nd", 0.5357, 0.4507, 0.8052], ["O", 0.181, 0.9796, 0.9074], ["Nd", 0.2787, 0.5421, 0.8242], ["Nd", 0.4913, 0.1382, 0.9259], ["Al", 0.1613, 0.6705, 0.9466], ["O", 0.1336, 0.267, 0.8414], ["O", 0.1457, 0.3174, 0.6454], ["O", 0.6348, 0.5312, 0.9101], ["O", 0.4179, 0.197, 0.7886], ["Nd", 0.2302, 0.8615, 0.8697], ["O", 0.9525, 0.2062, 0.776], ["Al", 0.0484, 0.9976, 0.7369], ["O", 0.5779, 0.634, 0.7707], ["O", 0.4908, 0.4735, 0.9619], ["O", 0.7799, 0.3307, 0.7862], ["O", 0.7883, 0.5802, 0.7979], ["Al", 0.4925, 0.6674, 0.6539], ["O", 0.4899, 0.9928, 0.9611], ["Al", 0.7873, 0.4775, 0.7681], ["O", 0.1891, 0.3308, 0.9606], ["Nd", 0.8908, 0.5296, 0.8426], ["O", 0.0221, 0.5152, 0.9604], ["O", 0.3246, 0.7013, 0.9618], ["O", 0.0654, 0.9244, 0.7705], ["Nd", 0.4215, 0.1689, 0.7365], ["O", 0.095, 0.4935, 0.8558], ["Al", 0.0524, 0.8869, 0.9348], ["O", 0.5068, 0.527, 0.6409], ["Al", 0.6908, 0.754, 0.8443], ["O", 0.1896, 0.1728, 0.7395], ["Al", 0.1977, 0.6785, 0.6537], ["O", 0.4545, 0.0731, 0.8738], ["O", 0.2188, 0.842, 0.6413], ["Al", 0.4787, 0.9374, 0.7771], ["O", 0.5474, 0.0282, 0.8103], ["Nd", 0.5362, 0.5426, 0.7236], ["O", 0.7162, 0.3305, 0.6392], ["O", 0.361, 0.3089, 0.9135], ["Al", 0.652, 0.9999, 0.6551], ["Al", 0.4865, 0.8401, 0.949], ["O", 0.8443, 0.4499, 0.6917], ["O", 0.6995, 0.1985, 0.9026], ["Al", 0.588, 0.1946, 0.7954], ["Nd", 0.4148, 0.8264, 0.7122], ["O", 0.524, 0.6221, 0.8313], ["O", 0.5093, 0.8678, 0.9126], ["O", 0.1318, 0.8099, 0.9578], ["O", 0.0048, 0.0043, 0.6452], ["Nd", 0.1903, 0.1771, 0.6741], ["O", 0.5826, 0.1156, 0.7588], ["O", 0.3007, 0.3863, 0.7901], ["O", 0.6362, 0.8356, 0.9604], ["O", 0.6576, 0.3451, 0.9561], ["O", 0.3973, 0.5677, 0.8918], ["Nd", 0.9799, 0.668, 0.7061], ["Nd", 0.8165, 0.7979, 0.7797], ["Nd", 0.6606, 0.4539, 0.6677], ["O", 0.0782, 0.4823, 0.7922], ["O", 0.5054, 0.0013, 0.6401], ["O", 0.9001, 0.8091, 0.9117], ["Nd", 0.1721, 0.17, 0.8831], ["Al", 0.0144, 0.2993, 0.8617], ["O", 0.8831, 0.5378, 0.8912], ["Nd", 0.8278, 0.8539, 0.6775], ["O", 0.6198, 0.4098, 0.7526]]}, "definitions": "The barrier for holes is the channel's valence edge less the insulator's, and that for electrons is the insulator's conduction edge less the channel's. By our own rule, the glass's valence edge passes over one filled level for every 20 anions, which in oxides usually puts it 0.2 to 0.7 eV under the highest, and with nitrogen can put it further. Its conduction edge passes over up to as many empty levels that are spread over fewer than ten atoms.", "run_times": ["r²SCAN and HSE06 on the channel's crystal in our DFT code (4 atoms): 11 s on 16 vCPUs (Intel Xeon).", "melt, quench and vibrations of the glass with PET-MAD, 6 runs (105 atoms): 1,451 to 5,442 s each on 4 vCPUs (AMD EPYC, Intel Xeon).", "r²SCAN relaxation of the glass in our DFT code, 6 runs (105 atoms): 212 to 627 s each on 16 vCPUs (AMD EPYC, Intel Xeon).", "levels of the glass in our DFT code, once with HSE06 and twice with dielectric-dependent PBE0, 6 runs (105 atoms): 181 to 451 s each on 16 vCPUs (AMD EPYC).", "melt and quench of the insulator on the channel with PET-MAD, 10 runs (287 atoms): 630 to 2,578 s each on 16 vCPUs (AMD EPYC, Intel Xeon).", "r²SCAN relaxation of the stack in our DFT code, 10 runs (377 atoms): 400 to 928 s each on 16 vCPUs (AMD EPYC, Intel Xeon)."]}